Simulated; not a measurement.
{"material": "Fd-3m LaMg₂(100) on P4/mmm SrNb₄O₆(001)", "family": "joints between two conductors", "design": {"substrate": "SrNb4O6", "film": "LaMg2", "fit": 1}, "method": "One abrupt interface between two stoichiometric slabs in vacuum, at 0 K, with the film strained to the substrate. Each crystal was relaxed beforehand in r²SCAN+rVV10 in VASP. The learned potential PET-MAD ranked its faces and endings, and with D3 chose the arrangement, and but for a ferromagnet set the film's thinning and inner displacements and each slab's far face, which DFT holds as they are. r²SCAN+rVV10 in our DFT code (PAW, 480 eV, dipole correction) relaxed up to 6 Å on each side of the interface, and the same atoms of each slab alone, for up to three pairs of endings. The values are those of the pair with the highest work of separation less what its two cuts cost in the potential.", "check_against_measurements": {"summary": "The works were compared with published values for 30 pairs. The 6 pairs of solid elements, whose values rest on estimated surface energies, were 0.27 J/m² off (root mean square), but the 24 of a metal on a carbide, nitride or boride, mostly measured as liquid drops and then raised by 28% (the median by which the solid metals' calculated surface energies exceed their liquids' measured surface tensions), were 1.3 J/m² too high on average, and their differences hardly beat predicting none (1.15 against 1.26 J/m²). The work functions of 41 faces, nearly all of elements, were 0.31 eV off, and 0.11 eV too low on average. Works between other compounds, and the distance, are unchecked. About a fifth of the library was added after this comparison: most of its magnets, ordered alloys and semimetals, every crystal of over 24 atoms, and those with Pr, Nd or a noble gas.", "properties": {"work of separation": {"bar": "missed, with an error in a change of 1.18 J/m², against a bar of 0.45 and 1.44 for predicting no change", "least_change_taken_as_resolved": "1.45 J/m²"}, "contact potential": {"bar": "missed, with an error in a change of 0.41 eV, against a bar of 0.30 and 0.82 for predicting no change", "least_change_taken_as_resolved": "0.45 eV"}}}, "known_limit": "Where a line on other endings gives only their values, their warnings weren't printed. Such an ending may have a field, charge in its bands, next to no gap or rearranged atoms, as about half of those in a test of junctions did.", "warnings": ["Nothing tests whether the two crystals would react, or whether this interface could be grown. Other faces, endings or oxygen contents can give very different values."], "substrate": {"formula": "SrNb4O6", "space_group": "P4/mmm", "lattice_lengths_A": [4.162, 4.162, 16.19], "face": "(001)", "cells_in_the_ending": 1, "outer_planes_before_relaxing": "NbO₂, Nb₂O at 2.2 Å", "bare_work_function_eV": 3.02}, "film": {"formula": "LaMg2", "space_group": "Fd-3m", "lattice_lengths_A": [8.759, 8.759, 8.759], "face": "(100)", "cells_in_the_ending": 1, "outer_planes_before_relaxing": "La, Mg₂ at 1.1 Å, La at 2.2 Å", "bare_work_function_eV": 2.84}, "fit": "1 cell of LaMg₂(100) on 2 of SrNb₄O₆(001), with [01-1] along [110], in 34.6 Å² and 62 atoms; the film is strained by −5.0% and −5.0% in the plane and +3.3% along its normal", "values": {"work_of_separation_J_per_m2": 2.07, "shortest_distance_across_A": 2.51, "contact_potential_eV": -0.18}, "standard_errors": {"work_of_separation_J_per_m2": 0.03, "contact_potential_eV": 0.2, "shortest_distance_across_A": 0.17}, "definitions": {"work_of_separation_J_per_m2": "The energy to part the interface into two relaxed slabs, with the film still strained.", "shortest_distance_across_A": "The shortest distance between an atom of the substrate and one of the film.", "contact_potential_eV": "The film's work function less the substrate's, on the bare faces that join.", "standard_errors": "Rough allowances for tied endings, a field in a slab or charge in r²SCAN's bands. They aren't statistical, and leave out the method's own error."}, "search": ["the learned potential PET-MAD, with D3's dispersion, relaxed 48 placings of 6 pairs of endings, and has a work of separation of 2.12 J/m² for this one", "SrNb₄O₆ ends, before relaxing and in one cell of its face, in NbO₂, Nb₂O at 2.2 Å", "LaMg₂ ends, before relaxing and in one cell of its face, in La, Mg₂ at 1.1 Å, La at 2.2 Å"], "other_endings": ["in the same DFT with LaMg₂ ending in Mg, La at 1.1 Å, Mg₂ at 2.2 Å, which ranks 0.03 J/m² behind: contact potential +0.21 eV and work of separation 2.14 J/m²", "in the same DFT with LaMg₂ ending in Mg₂, La at 1.1 Å, Mg₂ at 2.2 Å, which ranks 0.42 J/m² behind: contact potential +0.62 eV and work of separation 1.66 J/m²", "another pair of endings ties with the first, in this ranking or in the potential's alone, so its values could have come first"], "bonding": "shortest distance across 2.51 Å (La–O, the film's atom first); contacts within 1.17 times their covalent radii and 0.7 Å of both atoms' shortest: La–O 11.5 per nm² at 2.51 Å, Mg–Nb 5.8 per nm² at 3.27 Å", "structure": {"cell_A": [[4.162, 4.162, 0.0], [-4.162, 4.162, 0.0], [0.0, 0.0, 43.2]], "symbols": "Sr O Nb O O O Sr O O Nb Nb Nb O Nb O O O Nb Nb Nb O O Sr O Nb O O O Sr O O Nb Nb Nb O Nb O O O Nb Nb Nb O O Mg Mg La Mg Mg La Mg Mg La Mg Mg La Mg Mg La Mg Mg La", "substrate_atoms": 44, "positions_from_the_learned_potential_A": [[-4.14, 4.17, 7.87], [2.05, 2.06, 7.52], [-2.08, 6.24, 9.46], [-0.0, 2.08, 9.46], [-2.07, 4.16, 9.46], [2.07, 2.07, 11.41], [-4.16, 4.17, 11.63], [0.0, 2.08, 13.35], [-2.08, 4.16, 13.35], [2.08, 2.08, 13.53], [0.0, 2.08, 15.47], [-2.08, 4.16, 15.47], [0.0, 0.0, 15.56], [2.08, 2.08, 17.68], [-0.0, 2.08, 17.61], [-2.08, 4.16, 17.61], [-4.16, 4.16, 19.63], [0.07, 2.09, 19.76], [-2.07, 4.22, 19.75], [-2.07, 6.25, 21.76], [0.01, 2.03, 21.88], [-2.13, 4.16, 21.87], [0.02, 4.17, 7.87], [2.05, 6.23, 7.52], [-2.08, 2.08, 9.46], [-0.0, 6.24, 9.46], [2.09, 4.16, 9.46], [2.07, 6.24, 11.41], [0.01, 4.17, 11.63], [-0.0, 6.24, 13.35], [2.08, 4.16, 13.35], [-2.08, 2.08, 13.53], [-0.0, 6.24, 15.47], [2.08, 4.16, 15.47], [0.0, 4.16, 15.56], [-2.08, 2.08, 17.56], [0.0, 6.25, 17.61], [2.07, 4.17, 17.61], [0.0, 4.16, 19.68], [-0.05, 6.24, 19.75], [2.08, 4.1, 19.75], [-2.07, 2.08, 21.76], [0.0, 6.3, 21.87], [2.14, 4.16, 21.88], [-1.13, 1.13, 35.68], [0.96, 7.37, 35.68], [1.99, 2.17, 34.62], [-1.13, 3.21, 33.5], [0.95, 5.29, 33.5], [4.07, 4.25, 32.45], [-1.13, 5.29, 31.29], [0.96, 3.21, 31.29], [-2.17, 2.17, 30.19], [3.04, 3.21, 29.06], [0.95, 1.13, 29.06], [-0.14, 4.3, 27.74], [3.08, 5.24, 26.85], [1.0, 7.32, 26.83], [-2.02, 6.18, 25.99], [-1.02, 3.11, 24.62], [1.05, 5.18, 24.61], [-4.15, 4.16, 23.32]], "relaxed_positions_A": [[-4.14, 4.17, 7.87], [2.05, 2.06, 7.52], [-2.08, 6.24, 9.46], [-0.0, 2.08, 9.46], [-2.07, 4.16, 9.46], [2.07, 2.07, 11.41], [-4.16, 4.17, 11.63], [0.0, 2.08, 13.35], [-2.08, 4.16, 13.35], [2.08, 2.08, 13.53], [0.0, 2.08, 15.47], [-2.08, 4.16, 15.47], [0.0, 0.0, 15.56], [2.08, 2.08, 17.6], [-0.0, 2.08, 17.6], [-2.09, 4.16, 17.6], [-4.16, 4.16, 19.65], [-0.0, 2.09, 19.73], [-2.07, 4.16, 19.73], [-2.08, 6.24, 21.75], [0.0, 2.02, 21.82], [-2.15, 4.16, 21.82], [0.02, 4.17, 7.87], [2.05, 6.23, 7.52], [-2.08, 2.08, 9.46], [-0.0, 6.24, 9.46], [2.09, 4.16, 9.46], [2.07, 6.24, 11.41], [0.01, 4.17, 11.63], [0.0, 6.24, 13.35], [2.08, 4.16, 13.35], [-2.08, 2.08, 13.53], [0.0, 6.24, 15.47], [2.08, 4.16, 15.47], [0.0, 4.16, 15.56], [-2.08, 2.08, 17.6], [-0.0, 6.25, 17.6], [2.09, 4.16, 17.6], [-0.0, 4.16, 19.64], [-0.0, 6.23, 19.73], [2.07, 4.16, 19.73], [-2.08, 2.08, 21.73], [-0.0, 6.31, 21.82], [2.15, 4.16, 21.82], [-1.06, 1.06, 35.8], [1.02, 7.29, 35.8], [2.06, 2.1, 34.74], [-1.06, 3.14, 33.62], [1.02, 5.21, 33.62], [4.14, 4.17, 32.57], [-1.06, 5.22, 31.41], [1.02, 3.13, 31.41], [-2.1, 2.1, 30.31], [3.1, 3.14, 29.18], [1.02, 1.06, 29.18], [-0.03, 4.19, 27.84], [3.12, 5.2, 26.9], [1.02, 7.3, 26.89], [-2.08, 6.24, 25.96], [-1.05, 3.11, 24.66], [1.05, 5.21, 24.65], [-4.16, 4.16, 23.31]], "largest_force_eV_per_A": 0.067}, "run_times": ["structure search with the learned potential PET-MAD and D3 (62 atoms): 198 s on 16 vCPUs (AMD EPYC).", "r²SCAN+rVV10 relaxation of a slab in our DFT code, 7 runs (18 to 62 atoms): 22 to 700 s each on 16 vCPUs (AMD EPYC, Intel Xeon).", "r²SCAN+rVV10 single point of a slab in our DFT code, 7 runs (18 to 62 atoms): 18 to 222 s each on 16 vCPUs (AMD EPYC, Intel Xeon)."]}